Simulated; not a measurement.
{"formula": "Ba3LaIr2O9", "space_group": "C2/c", "property": "surface energy and work function", "of": {"face": "(0 2 1)", "terminations": ["Ba, with BaO6 at 0.17 Å beneath it as cut", "BaO, with La at 0.28 Å beneath it as cut"]}, "method": {"name": "r²SCAN on a slab", "program": "dft", "known_error": "In our r²SCAN tests on four faces of Fe and Ni, work functions were 0.25 to 1.0 eV too low, and Fe's mean surface energy matched measurement; other magnets' are untested."}, "notes": ["The slab was started in the crystal's magnetic order, and no other was tried at the face.", "The surface stress is rough: in our test on one face of a metal, it went from 0.8 to 1.9 N/m with the mesh and the thickness.", "The slab's two sides differ, so its energy and stress are their means, and any pair of numbers is in the order of the terminations.", "The slab is bare and stoichiometric. A learned potential (PET-OMat) chose its cut and starting positions, from which r²SCAN relaxed it, with its middle held. A reconstruction may have been missed, and no other thickness was tried.", "The values leave out spin–orbit coupling.", "The remaining notes are on the crystal's structure and ground state.", "Without a U, r²SCAN can turn an insulating oxide or halide with moments into a metal.", "r²SCAN can give a metal moments that are too large, or that the real one lacks, and can choose the wrong order."], "caution": "The crystal's structure or ground state is in some doubt; see the notes after the results.", "values": {"mean_surface_energy_J_per_m2": 1.01, "work_function_eV": [3.92, 1.96], "mean_tensile_surface_stress_averaged_over_directions_N_per_m": 0.8, "outer_atoms_move_out_from_slab_middle_A": [{"Ba": -0.15}, {"O": -0.1, "Ba": -0.3}]}, "structure": {"cell": {"a": 5.97, "b": 10.305, "c": 15.022, "beta": 91.07}, "sites": [["Ba", "4e", 0, 0.0017, 0.25], ["Ba", "8f", 0.0047, 0.3338, 0.6022], ["La", "4a", 0, 0, 0], ["Ir", "8f", 0.0103, 0.3336, 0.1678], ["O", "4e", 0, 0.4923, 0.25], ["O", "8f", 0.0207, 0.1779, 0.0951], ["O", "8f", 0.2083, 0.4082, 0.415], ["O", "8f", 0.2386, 0.2569, 0.2564], ["O", "8f", 0.252, 0.4093, 0.1]], "relaxed_in": "r²SCAN", "starting_structure": "a calculated one from the Materials Project", "slab": {"atoms": 90, "thickness_A": 14.6, "surface_cell": {"a": 5.97, "b": 16.11, "gamma": 80.3}}}, "ground_state": {"method": "r²SCAN", "program": "dft", "energy_above_hull_meV_per_atom": 0, "magnetic_order": "ferromagnetic", "kind_of_order_is_decided_in_this_method": false}, "notes_on_the_results": {"notes": ["The cut breaks 22.2 Ba–O (2.76 to 3.18 Å), 4.2 La–O (2.33 to 2.34 Å) and 1.1 Ir–O (1.94 Å) bonds per nm², besides 1.1 Ba–O (3.46 Å) contacts, for the two new faces together.", "Another cut of this face gives 1.04 J/m², as the mean of its two sides.", "The remaining notes are on the crystal's structure and ground state.", "The magnetic order is undecided, since the lowest states are too close to rank with confidence."]}, "run_times": {"this_property": ["The learned potential PET-OMat, first guess at the structure, which DFT may not use (30 atoms): 10 s on 4 vCPUs (Intel Xeon).", "The learned potential PET-OMat, screening and relaxations of candidate slabs, 4 runs: from 3.0 min (at most 96 atoms, 1 face) to 13 min (at most 96 atoms, 12 faces) on 16 vCPUs (AMD EPYC), summing to 26 min.", "r²SCAN relaxation in a fixed cell, 4 runs (spin-polarised, cell with vacuum): from 4.4 min (60 atoms, 21 k-points, 6 steps) to 28 min (90 atoms, 21 k-points, 8 steps) on 16 vCPUs, summing to 50 min.", "r²SCAN single point, 7 runs (spin-polarised): from 2.5 min (60 atoms, 300 k-points) to 19 min (90 atoms, 40 k-points, cell with vacuum) on 16 vCPUs, summing to 51 min.", "Together these used 34 vCPU-hours.", "These runs were for 4 cuts of its faces together."]}}